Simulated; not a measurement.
{"material": "amorphous C₈₄Si₉O₇ at 2.307 g/cm³", "family": "covalent amorphous films", "design": {"base": "C", "second": "O", "second_percent": 7, "third": "Si", "third_percent": 9, "fourth": null, "fourth_percent": 0, "packing": 73}, "nominal_atomic_percent": {"C": 84.0, "O": 7.0, "Si": 9.0}, "method": "One cell of this glass, which learned potentials quenched from the melt and DFT then relaxed. One cell's values scatter about the glass's. Springs hindered gas molecules from forming while it was hot, and O from bonding to C or H. The density is an input. So fast a quench leaves far more dangling bonds than a real film has, and the composition may really crystallise or unmix. VASP then calculated the cells in r²SCAN+rVV10 at one k-point, without spin. A cell counts as relaxed if no force is over 0.15 eV/Å. A learned potential proposes how the ions follow a strain or a field, and directions in which it slides are pinned. That can leave one cell's modulus a fifth too high. The moduli are Voigt's averages, an upper bound. Neighbours are counted within 0.4 Å of the sum of their covalent radii but not across four-membered rings, and their means are over the atoms other than hydrogen. The mean bond length averages each kind of bond's median, and leaves out bonds to hydrogen. The formation energy is from the elements' crystals and molecules, whose runs had their own cutoff and k-meshes, with no correction. The electrons' responses are plain r²SCAN's. The spectrum is of independent electrons on a finer mesh, with the empty bands raised by HSE06's shift. The index is at 633 nm, from ε∞ in a finite field, with that spectrum's dispersion. A defect's absorption can pull a cell's index below √ε∞.", "check_against_measurements": {"summary": "Against measurements on deposited films, at their measured densities, this method's mean error, and its root-mean-square error in a change, were: Young's modulus 15% high and 31% (9 cases, and 4 with no value); index 31% high and 76% (10 cases, and 7 with no value); dielectric constant κ 4% low and 23% (13 cases, and 1 with no value). Over amorphous materials of all sorts, they were 1% high and 2% for 50 bond lengths, and 1% high and 13% for 53 coordination numbers. The index did no better than predicting no change. No formation energy or thermal conductivity was compared.", "properties": {"Young's modulus": {"bar": "missed, with an error in a change of 31%, against a bar of 22% and 143% for predicting no change", "least_change_taken_as_resolved": "37%"}, "dielectric constant κ": {"bar": "missed, with an error in a change of 23%, against a bar of 15% and 40% for predicting no change", "least_change_taken_as_resolved": "27%"}, "mean bond length": {"bar": "missed, with an error in a change of 2.7% among films, against a bar of 2% and 22% for predicting no change", "least_change_taken_as_resolved": "4%"}, "mean coordination number": {"bar": "missed, with an error in a change of 13% (15% among films), against a bar of 10% and 69% for predicting no change", "least_change_taken_as_resolved": "17%"}}, "failed": {"refractive index": "an error in a change of 76%, against a bar of 3.5% and 18% for predicting no change"}}, "atoms_in_the_cell": {"C": 84, "O": 7, "Si": 9}, "density_g_per_cm3": 2.307, "youngs_modulus_gpa": 241.458, "mean_coordination": 3.04, "mean_bond_length_angstrom": 1.52, "formation_energy_ev_per_atom": 0.231, "pressure_gpa": -2.507, "bulk_modulus_gpa": 168.707, "shear_modulus_gpa": 95.705, "hse06_gap_between_levels_at_gamma_ev": 0.304, "failures": ["It gave no response to a field. Its gap in r²SCAN is under 0.25 eV, which is too narrow for a finite field."], "structure_from_the_learned_potential": {"cubic_cell_side_angstrom": 9.962, "positions_angstrom": {"C": [[0.912, 1.45, 0.294], [0.929, 7.32, 0.521], [1.826, 8.759, 4.414], [0.392, 6.747, 1.783], [3.448, 1.742, 7.589], [9.936, 2.471, 2.225], [1.098, 4.063, 8.678], [3.066, 8.193, 9.623], [9.141, 5.967, 2.037], [6.429, 3.686, 7.697], [4.583, 4.756, 0.234], [7.438, 9.196, 8.325], [2.425, 1.052, 8.256], [1.975, 3.564, 1.079], [5.517, 5.265, 5.092], [2.213, 0.109, 4.617], [7.502, 5.512, 6.389], [3.1, 4.753, 7.863], [2.896, 3.366, 3.368], [1.742, 4.497, 7.464], [5.004, 8.235, 8.424], [7.448, 5.229, 3.708], [4.634, 1.067, 0.364], [0.727, 7.714, 6.661], [2.161, 4.135, 4.518], [1.559, 0.49, 7.249], [2.281, 8.94, 1.914], [3.343, 4.605, 9.303], [4.06, 2.006, 5.057], [8.455, 0.727, 0.414], [8.202, 0.968, 1.79], [2.172, 0.757, 5.938], [6.041, 5.158, 0.071], [6.638, 1.625, 8.982], [7.233, 0.296, 9.508], [1.019, 7.157, 2.971], [6.521, 5.067, 2.581], [2.814, 0.294, 2.053], [4.498, 7.08, 6.382], [8.238, 5.985, 9.502], [8.802, 5.566, 3.454], [4.462, 8.504, 9.687], [8.736, 2.998, 8.225], [6.949, 5.043, 7.579], [9.743, 3.658, 8.729], [6.986, 5.513, 8.949], [9.731, 5.775, 4.65], [5.207, 1.732, 9.212], [3.258, 0.998, 0.72], [4.271, 4.673, 7.067], [3.308, 2.07, 3.829], [6.894, 5.286, 1.256], [6.298, 8.439, 7.9], [2.092, 8.184, 0.68], [9.273, 6.426, 8.663], [2.807, 0.799, 3.412], [2.224, 1.157, 9.715], [3.267, 1.635, 6.159], [7.258, 2.726, 8.353], [0.916, 2.552, 1.321], [2.999, 3.829, 1.974], [3.389, 4.456, 4.264], [5.167, 4.735, 2.726], [9.67, 2.799, 5.863], [1.355, 7.515, 7.963], [0.5, 7.09, 9.091], [9.718, 0.895, 9.715], [4.717, 5.713, 6.231], [5.089, 3.532, 7.481], [1.808, 8.302, 3.054], [1.246, 7.723, 5.251], [2.746, 7.704, 8.278], [2.094, 4.111, 9.77], [9.34, 2.22, 7.086], [9.201, 8.182, 6.588], [8.902, 1.823, 2.749], [8.66, 9.108, 7.638], [3.944, 7.652, 7.57], [4.245, 4.461, 1.617], [6.895, 5.26, 5.066], [4.704, 4.862, 4.039], [4.511, 2.41, 8.154], [8.192, 5.781, 0.991], [0.704, 6.788, 4.333]], "O": [[5.49, 0.004, 5.982], [8.507, 8.719, 3.315], [7.012, 2.278, 5.079], [6.371, 8.679, 1.761], [6.979, 8.096, 5.046], [6.156, 0.435, 3.589], [8.677, 0.374, 5.182]], "Si": [[0.762, 4.305, 5.714], [9.058, 6.362, 6.727], [5.837, 8.37, 6.143], [5.747, 1.234, 4.95], [5.703, 9.548, 0.56], [9.815, 0.522, 7.872], [8.575, 1.911, 4.668], [7.277, 9.626, 2.698], [8.476, 8.745, 4.961]]}}, "structure_relaxed_by_dft": {"cubic_cell_side_angstrom": 9.962, "positions_angstrom": {"C": [[0.938, 1.454, 0.341], [0.948, 7.324, 0.526], [1.782, 8.708, 4.427], [0.374, 6.751, 1.747], [3.477, 1.685, 7.587], [0.042, 2.5, 2.322], [1.092, 4.142, 8.676], [3.061, 8.202, 9.628], [9.132, 5.954, 1.98], [6.43, 3.718, 7.68], [4.549, 4.786, 0.217], [7.441, 9.234, 8.339], [2.44, 1.017, 8.293], [1.916, 3.652, 1.073], [5.531, 5.259, 5.077], [2.178, 0.059, 4.666], [7.544, 5.492, 6.343], [3.09, 4.767, 7.833], [2.924, 3.358, 3.348], [1.725, 4.585, 7.443], [4.986, 8.304, 8.411], [7.46, 5.169, 3.665], [4.648, 1.067, 0.382], [0.679, 7.566, 6.637], [2.163, 4.104, 4.567], [1.572, 0.453, 7.309], [2.261, 8.956, 1.927], [3.341, 4.625, 9.279], [4.044, 2.006, 5.075], [8.463, 0.775, 0.426], [8.188, 0.987, 1.808], [2.166, 0.691, 5.976], [6.019, 5.169, 0.041], [6.661, 1.661, 8.992], [7.251, 0.325, 9.516], [0.989, 7.152, 2.939], [6.511, 5.035, 2.554], [2.779, 0.313, 2.083], [4.501, 7.079, 6.412], [8.217, 6.03, 9.508], [8.828, 5.481, 3.364], [4.448, 8.527, 9.681], [8.764, 3.018, 8.239], [6.951, 5.074, 7.539], [9.759, 3.706, 8.726], [6.977, 5.547, 8.916], [9.79, 5.627, 4.475], [5.219, 1.748, 9.222], [3.272, 1.01, 0.76], [4.263, 4.658, 7.034], [3.282, 2.042, 3.833], [6.87, 5.271, 1.224], [6.284, 8.488, 7.907], [2.091, 8.2, 0.694], [9.258, 6.472, 8.715], [2.733, 0.794, 3.459], [2.245, 1.162, 9.754], [3.268, 1.56, 6.166], [7.278, 2.758, 8.347], [0.905, 2.6, 1.313], [2.954, 3.863, 1.963], [3.389, 4.431, 4.264], [5.153, 4.727, 2.709], [9.642, 2.783, 5.898], [1.35, 7.491, 7.978], [0.523, 7.092, 9.105], [9.725, 0.941, 9.756], [4.719, 5.697, 6.215], [5.094, 3.522, 7.454], [1.776, 8.296, 3.057], [1.213, 7.635, 5.231], [2.722, 7.706, 8.292], [2.085, 4.161, 9.75], [9.337, 2.176, 7.107], [9.165, 8.174, 6.613], [8.952, 1.764, 2.76], [8.656, 9.111, 7.673], [3.925, 7.68, 7.553], [4.217, 4.494, 1.602], [6.936, 5.224, 5.031], [4.707, 4.863, 4.035], [4.53, 2.386, 8.131], [8.164, 5.787, 0.966], [0.684, 6.721, 4.269]], "O": [[5.535, 0.044, 5.98], [8.505, 8.735, 3.337], [7.029, 2.285, 5.004], [6.397, 8.653, 1.738], [6.95, 8.069, 5.043], [6.109, 0.42, 3.559], [8.627, 0.342, 5.257]], "Si": [[0.724, 4.337, 5.725], [9.09, 6.364, 6.849], [5.84, 8.395, 6.15], [5.746, 1.267, 4.912], [5.709, 9.539, 0.554], [9.814, 0.514, 7.897], [8.606, 1.847, 4.658], [7.265, 9.625, 2.694], [8.454, 8.722, 4.985]]}}, "run_times": ["melt and quenches on learned NEPs in LAMMPS, and an anneal on PET-MAD-S 1.6, 6 runs (100 atoms): 5,041 to 6,929 s each on 4 vCPUs (AMD EPYC).", "r²SCAN+rVV10 relaxation in VASP, 4 runs (100 atoms): 382 to 735 s each on 16 vCPUs (AMD EPYC, Intel Xeon).", "a step, with no result, 2 runs: 64 to 80 s each on 16 vCPUs (AMD EPYC, Intel Xeon).", "r²SCAN+rVV10 elastic constants in VASP, 4 runs (100 atoms): 470 to 649 s each on 16 vCPUs (AMD EPYC, Intel Xeon).", "HSE06 levels in VASP, 2 runs (100 atoms): 58 to 94 s each on 16 vCPUs (Intel Xeon).", "r²SCAN optical spectrum in VASP, 2 runs (100 atoms): 230 to 276 s each on 16 vCPUs (Intel Xeon)."]}